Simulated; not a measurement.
{"formula": "BeMnSe2", "space_group": "I-42d", "property": "effective masses", "method": {"name": "r²SCAN without spin–orbit coupling or phonons, as the bare bands' conductivity masses, averaged over each edge's carriers at 300 K", "program": "The DFT code and BoltzTraP2 26.3.1"}, "notes": ["A carrier's mass is the harmonic mean over directions.", "The distance to the next band is the least at one k-point, among the states within 0.1 eV of the edge.", "Spin–orbit coupling splits a degenerate valence top, and can make the holes' density-of-states mass lighter.", "The moments are held in their order, which a real crystal may have lost at 300 K. Another order, even of nearly the same energy, can halve or double a heavy mass.", "Coordinates of k are in the reciprocal axes of the conventional cell.", "The remaining notes are on the crystal's structure and ground state.", "r²SCAN can choose the wrong magnetic order, or give one to a crystal that really has none."], "caution": "Some of these results are doubtful; see the notes after them.", "values": {"electron_mass_mₑ": 4.1, "electron_masses_by_direction_mₑ": {"in the ab plane": 3.4, "along c": 6.8}, "electron_density_of_states_mass_mₑ": 7.0, "effective_density_of_conduction_states_at_300_K_per_cm3": 4.7e+20, "conduction_bottom_at": "near k = (0.12, 0.06, 1)", "distance_to_the_next_conduction_band_of_its_spin_eV": 0.03, "hole_mass_mₑ": 1.8, "hole_masses_by_direction_mₑ": {"in the ab plane": 1.6, "along c": 2.4}, "hole_density_of_states_mass_mₑ": 4.1, "effective_density_of_valence_states_at_300_K_per_cm3": 2.1e+20, "valence_top_at": "Γ", "distance_to_the_next_valence_band_of_its_spin_eV": 0.0}, "structure": {"cell": {"a": 5.583, "c": 10.631}, "sites": [["Be", "4a", 0, 0, 0], ["Mn", "4b", 0, 0, 0.5], ["Se", "8d", 0.2082, 0.25, 0.125]], "relaxed_in": "r²SCAN", "starting_structure": "a calculated one from the Alexandria database"}, "ground_state": {"method": "r²SCAN", "program": "dft", "energy_above_hull_meV_per_atom": 30, "magnetic_order": "antiferromagnetic"}, "notes_on_the_results": {"notes": ["Two bands of one spin meet at the valence top, to within 5 meV.", "HSE06 puts the conduction bottom at Γ, so the electrons' masses may differ from these.", "The remaining notes are on the crystal's structure and ground state.", "Without a U, the gap in r²SCAN of a compound with moments on an open d shell can be several times too narrow."], "on_the_method": {"known_error": "We have no test on magnets or on bands as narrow as its electrons', whose masses depend strongly on the functional, and whose real carriers often hop as small polarons."}}, "run_times": {"this_property": ["r²SCAN single point with band energies, 5 runs (8 atoms, 245 k-points, spin-polarised): from 15 s (bands at 64 k-points) to 50 s (bands at 320 k-points) on 16 vCPUs, summing to 2.8 min.", "r²SCAN single point with band energies, 2 runs (8 atoms, 245 k-points, spin-polarised): 29 s (bands at 33 k-points) and 31 s (bands at 1 k-point) on 4 vCPUs (Intel Xeon).", "BoltzTraP2, band interpolation and Boltzmann transport (8 atoms, 16 bands, 609 irreducible k-points): 40 s on 4 vCPUs (AMD EPYC).", "Together these used 51 vCPU-minutes."]}}